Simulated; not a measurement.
{"step": "Al(CH3CH(CH2)CH3)3I* + ScI2* → Al(CH3CH(CH2)CH3)2I* + Sc(CH3CH(CH2)CH3)I2*", "abbreviations": {"CH3CH(CH2)CH3": "isobutyl, C4H9"}, "face": "Al₃Sc(111)", "about": "Part of a network of reactions for the thermal atomic layer deposition of Al3Sc on itself. The slab was cut from the crystal at rev-vdW-DF2's lattice (a = 4.094 Å), and is 7.3 Å thick, with its lowest 50% of atoms held and Al and Sc outermost. In rev-vdW-DF2 it had the lowest surface energy of 9 endings of 5 low-index faces that aren't polar, each in its smallest cell, at chemical potentials midway between those of the film's equilibria with its two neighbouring solids. In rev-vdW-DF2's tests of this slab with Cl, CO and an adatom, a finer k-mesh than the energies' moved an energy of adsorption by up to 0.03 eV (2.3%), a wider cell (where the site was the same) by 0.04 eV (2.8%), and more held layers by 0.11 eV (7.6%), where the percentages are of those energies' mean size.", "method": "Plane-wave PAW DFT in our DFT code. rev-vdW-DF2 made the structures and vibrations, from starts that learned potentials proposed, and r²SCAN+rVV10, optB88-vdW and RPBE are single points on those structures. optB88-vdW is close kin to rev-vdW-DF2, so their agreement shows little, and RPBE has no dispersion, so it binds large fragments too weakly. A star marks what is adsorbed. Each fragment is alone in its cell on a clean face, where a film that grows is crowded and rough. Energies are electronic, with no zero-point energy unless they say so. The slab is Al84Sc28, with its lowest 56 atoms held, in a cell of 2.03 nm² by 30 Å, with a dipole correction. Its k-mesh is 2×2 shifted for structures and 2×2 shifted for energies, which are extrapolated from a Gaussian smearing of 0.2 eV. Each energy had a search for lower electronic states. rev-vdW-DF2's also tested for a magnet, and the other methods have spin only where it found one. Wavenumbers are with the slab held still, so by the reduced mass the stretch of a bond to one of its atoms is too low, by up to about half where that atom is much the lighter. Reactants and products are each at their lowest found, and apart, from runs that aren't among those timed here. Atoms count as bonded within 1.22 times the sum of their covalent radii plus 0.1 Å, and hollows of different stacking aren't told apart.", "search": "The learned potential PET-MAD began 18 scans and 40 guesses with the bonds half made, and refined the lowest, which it also tried at 24 other places. Another learned potential climbed from 32 copies of the lowest tops. DFT tried 2 of the lowest paths, and a lower one may exist. Moves between sites and conformers are taken to be faster than the step. One calculator jumped between all these structures, which is the likely cause of any warning on its trajectory's energy.", "known_errors": ["Against 15 barriers of small molecules on Ru, Rh, Ir and NiAl, derived from measurements (three are those of functionals that match molecular beams, one of them RPBE), the mean absolute error was 0.41 eV (46% of the mean size) in rev-vdW-DF2, 0.50 (55%) in r²SCAN+rVV10, 0.35 (39%) in optB88-vdW and 0.16 (18%) in RPBE. On average rev-vdW-DF2 put the 7 from the gas 0.56 eV (77%) too low, the 5 splittings on the surface 0.29 eV (31%) too low and the 3 recombinations 0.28 eV (22%) too high. In rev-vdW-DF2, 29 differences between them of over 0.2 eV (0.87 on average) were 58% off, and 86% had the right sign. So rev-vdW-DF2 missed our pass mark (0.2 eV and 25%, with differences under 50% off and 85% right in sign). RPBE met it. Trends between faces are barely tested. No measured case had a halogen, a precursor or a large ligand, or was on Mo or a silicide.", "In all 26 whole reactions that were checked against tabulated enthalpies (of metal halides, carbonyls and RuO₄), all four methods put the way from the gaseous precursor to the film too far uphill, by a mean 1.6 to 1.9 eV a molecule (47% to 57% of the mean size). Their spread doesn't show this error, and how it's shared among the steps is unknown.", "A random 162 steps were searched again on PET-MAD alone, about three times as hard and from another seed. In rev-vdW-DF2 its top was over 0.1 eV lower (about 14% of a typical barrier) in 24, and that much higher in 11. Only 10 of the lower ones were converged saddles that lead to the products, and those were at most 0.5 eV lower.", "As a test of the program alone, VASP made r²SCAN+rVV10 single points on the same structures for 1099 steps of smaller fragments without spin. Its barriers differed from our DFT code's by a mean 0.004 eV (0.6% of their mean size), and by at most 0.03."], "outcome": "The top is a saddle that was converged on DFT's forces, with a negative curvature along its mode. DFT relaxations from its two sides gave the structures before and after it. Those could stop at 0.05 eV/Å, so either may be a shelf and no true minimum. It's the highest point of a path of several stages, not all of which DFT followed.", "top_above_the_reactants_eV": {"rev-vdW-DF2": 0.28, "r²SCAN+rVV10": 0.31, "optB88-vdW": 0.26, "RPBE": 0.42, "range": "0.16 eV, 50% of their mean size (0.05 eV without RPBE)"}, "reaction_energy_eV": {"rev-vdW-DF2": -0.88, "r²SCAN+rVV10": -0.95, "optB88-vdW": -0.79, "RPBE": -0.57, "range": "0.38 eV, 48% of their mean size (0.16 eV without RPBE)", "signs": "agree"}, "rates": {"about": "By transition-state theory, at kT/h over the highest in free energy of the top and the two sides, with no tunnelling, diffusion or count of equivalent paths. Where two fragments meet, a constant is per site, and is to be multiplied by both coverages. The adsorbate's atoms vibrate harmonically on a rigid slab, with imaginary modes and those under 50 cm⁻¹ raised to that, which understates the entropy of what is loosely bound.", "°C": [200, 300, 400], "forward": {"rev-vdW-DF2_zero_point_change_to_the_top_eV": -0.04, "rev-vdW-DF2_prefactor_over_the_top_at_300_°C_per_s": "2.4e+12", "log10_rate_constant_per_s": {"rev-vdW-DF2": [9.8, 10.2, 10.6], "r²SCAN+rVV10": [9.5, 10.0, 10.4], "optB88-vdW": [9.9, 10.4, 10.7], "RPBE": [8.3, 9.0, 9.6], "range": [1.6, 1.4, 1.1], "range_without_RPBE": [0.4, 0.4, 0.3]}}, "backward": {"rev-vdW-DF2_zero_point_change_to_the_top_eV": 0.0, "rev-vdW-DF2_prefactor_over_the_top_at_300_°C_per_s": "3.1e+12", "log10_rate_constant_per_s": {"rev-vdW-DF2": [0.2, 2.3, 3.8], "r²SCAN+rVV10": [-0.9, 1.5, 3.1], "optB88-vdW": [1.3, 3.3, 4.7], "RPBE": [2.0, 3.9, 5.2], "range": [2.9, 2.4, 2.1], "range_without_RPBE": [2.2, 1.8, 1.6]}}}, "in_rev-vdW-DF2": {"apart": {"Al(CH3CH(CH2)CH3)3I*": "C to 1 Sc; H to 1 Sc; I to 1 Al and 1 Sc", "ScI2*": "Sc to 3 Al; I to 1 Sc (×2)", "Al(CH3CH(CH2)CH3)2I*": "Al to 2 Al and 1 Sc; H to 1 Sc; I to 1 Al and 1 Sc", "Sc(CH3CH(CH2)CH3)I2*": "Sc to 3 Al and 1 Sc; C to 1 Sc; H to 1 Sc; I to 1 Sc (×2)"}, "along_the_path": {"before": {"eV_against_the_top_on_the_structures_mesh": -0.8, "parting_Al1–C15_Å": 2.08, "forming_C15–Sc42_Å": 2.46, "bonded": "I to 1 Al and 1 Sc; Sc to 3 Al; I to 1 Sc (×2)"}, "top": {"eV_against_the_top_on_the_structures_mesh": 0.0, "parting_Al1–C15_Å": 3.12, "forming_C15–Sc42_Å": 2.3, "bonded": "I to 1 Sc (×3); Sc to 3 Al and 1 Sc"}, "after": {"eV_against_the_top_on_the_structures_mesh": -0.1, "parting_Al1–C15_Å": 4.62, "forming_C15–Sc42_Å": 2.29, "bonded": "C to 1 Sc; H to 1 Sc; I to 1 Sc (×3); Sc to 3 Al and 1 Sc"}}, "at_the_top": {"bonds_to_the_slab_Å": {"I41–Sc(s)": [3.16], "Sc42–Al(s)": [2.83, 2.83, 2.98], "Sc42–Sc(s)": [3.69], "I43–Sc(s)": [2.96], "I44–Sc(s)": [2.97]}, "own_bonds_Å": {"Al1–C2": 1.97, "C2–C5": 1.54, "C5–C7": 1.53, "C5–C11": 1.53, "C15–C18": 1.53, "C18–C20": 1.53, "C18–C24": 1.53, "Al1–C28": 1.97, "C28–C31": 1.54, "C31–C33": 1.53, "C31–C37": 1.53, "Al1–I41": 2.63, "C15–Sc42": 2.3, "C18–Sc42": 2.56, "H19–Sc42": 2.23, "Sc42–I43": 2.95, "Sc42–I44": 2.9}, "bader_charge_e": -0.57, "bader_charges_e": {"Al1": 2.1, "C2": -0.69, "C5": 0.09, "C7": 0.03, "C11": 0.02, "C15": -0.47, "C18": 0.01, "C20": -0.0, "C24": 0.03, "C28": -0.7, "C31": 0.08, "C33": 0.02, "C37": -0.01, "I41": -0.72, "Sc42": 1.47, "I43": -0.65, "I44": -0.64}, "work_function_eV": {"clean": 4.43, "with_it": 3.97}, "d_band_centre_of_the_bonded_atoms_when_clean_eV": 1.96, "largest_move_of_a_slab_atom_Å": 0.24, "wavenumbers_cm-1": "46i 20 25 26 30 43 46 51 54 55 60 66 69 74 75 81 82 86 98 105 110 114 128 155 162 180 185 199 220 226 241 247 256 259 276 295 308 319 351 363 375 380 406 413 419 489 497 582 632 646 675 776 795 813 825 879 897 901 924 925 932 940 940 948 959 984 990 1047 1058 1087 1141 1142 1147 1152 1158 1168 1179 1186 1256 1291 1300 1304 1315 1315 1345 1349 1352 1359 1367 1374 1378 1387 1400 1408 1419 1429 1431 1432 1441 1444 1447 1450 1454 1456 1459 2552 2804 2815 2840 2868 2870 2871 2875 2896 2913 2914 2922 2926 2928 2933 2942 2971 2981 2981 2987 2989 2993 2995 3000 3001 3003 3032", "structure_Å": "Al1 0.00 0.00 4.20; C2 -0.37 -0.43 6.09; H3 0.48 0.08 6.58; H4 -1.27 0.11 6.44; C5 -0.43 -1.89 6.56; H6 0.46 -2.42 6.17; C7 -0.37 -1.97 8.09; H8 0.54 -1.50 8.49; H9 -0.38 -3.02 8.44; H10 -1.24 -1.46 8.54; C11 -1.67 -2.61 6.03; H12 -1.67 -3.67 6.34; H13 -1.72 -2.58 4.93; H14 -2.59 -2.15 6.43; C15 -2.71 0.38 2.70; H16 -1.96 1.08 2.27; H17 -2.17 -0.51 3.11; C18 -3.71 1.05 3.64; H19 -4.69 1.19 3.06; C20 -4.06 0.18 4.85; H21 -4.91 0.60 5.41; H22 -4.32 -0.87 4.60; H23 -3.18 0.11 5.52; C24 -3.35 2.48 4.04; H25 -2.45 2.47 4.68; H26 -4.17 2.96 4.59; H27 -3.13 3.09 3.15; C28 0.72 1.75 3.65; H29 0.23 2.11 2.72; H30 0.44 2.47 4.44; C31 2.25 1.76 3.46; H32 2.49 1.06 2.63; C33 3.00 1.27 4.70; H34 2.76 1.91 5.57; H35 4.09 1.30 4.54; H36 2.74 0.23 4.96; C37 2.74 3.14 3.04; H38 3.81 3.14 2.77; H39 2.60 3.89 3.84; H40 2.14 3.53 2.18; I41 0.95 -2.12 2.96; Sc42 -4.57 -0.83 2.11; I43 -7.38 -0.46 2.92; I44 -4.01 -3.56 2.90; Sc(s) 1.79 -2.25 -0.08; Sc(s) -2.58 1.44 -0.02; Al(s) -3.07 -1.34 -0.23; Al(s) -5.82 -2.22 -0.21; Al(s) -5.29 0.63 -0.21; Sc(s) -7.99 -0.38 0.02; Sc(s) -3.68 -4.12 0.00"}}, "notes": ["Whatever has over nine atoms other than H is in a wider cell than the rest. Each energy is taken against its own cell's clean slab."], "run_times": ["a search for a fragment's poses with the learned potential PET-MAD (153 atoms): 2,529 s on 16 vCPUs (Intel Xeon).", "a search for a step's saddles with the learned potential PET-MAD (156 atoms): 5,701 s on 16 vCPUs (Intel Xeon).", "rev-vdW-DF2 search for a saddle and its ends in our DFT code, with the learned potential PET-MAD choosing the steps (156 atoms): 1,178 s on 16 vCPUs (AMD EPYC).", "rev-vdW-DF2 relaxation of a slab in our DFT code (112 atoms): 53 s on 16 vCPUs (AMD EPYC).", "rev-vdW-DF2 single point on a slab in our DFT code, with a search for lower electronic states, 3 runs (112 to 156 atoms): 43 to 381 s each on 16 vCPUs (AMD EPYC).", "r²SCAN+rVV10 single point on a slab in our DFT code, with a search for lower electronic states, 2 runs (112 to 156 atoms): 180 to 199 s each on 16 vCPUs (AMD EPYC).", "optB88-vdW single point on a slab in our DFT code, with a search for lower electronic states, 2 runs (112 to 156 atoms): 55 to 155 s each on 16 vCPUs (AMD EPYC, Intel Xeon).", "RPBE single point on a slab in our DFT code, with a search for lower electronic states, 2 runs (112 to 156 atoms): 41 to 60 s each on 16 vCPUs (AMD EPYC).", "searches for saddles and their ends with a learned potential, and not DFT (156 atoms): 35 s on one shared H100.", "rev-vdW-DF2 force constants of an adsorbate by finite differences in our DFT code, 8 runs (156 atoms): 1,084 to 2,883 s each on 16 vCPUs (AMD EPYC, Intel Xeon)."]}